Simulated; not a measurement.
{"formula": "LaAl2", "space_group": "Fd-3m", "property": "relaxed structure and ground state", "method": {"name": "vdW-DF2", "program": "VASP 6.6.1", "in_general": "The crystal is relaxed with density functional theory in VASP, a plane-wave PAW code, using vdW-DF2, a nonlocal van der Waals functional, with spin. DFT starts from a learned potential's guess (PET-MAD or PET-OMat) where that lies near the starting structure, and from the starting structure too where the guess goes far. A few collinear magnetic orders are tried wherever a moment survives, and the relaxation keeps the starting symmetry unless such an order lowers it. All this is at 0 K, for perfectly ordered crystals, without zero-point energy, spin–orbit coupling or a Hubbard U. VASP gives the energies, forces and stresses, and our own optimiser moves the atoms and the cell, with the stress corrected for the finite cutoff."}, "values": {"volume_Å3_per_atom": 23.63, "density_g_per_cm3": 4.52, "formation_energy_eV_per_atom": -0.488, "band_gap_eV": 0.0, "magnetic_order": "none"}, "structure": {"origin_choice": 2, "cell": {"a": 8.277}, "sites": [["La", "8a", 0.125, 0.125, 0.125], ["Al", "16d", 0.5, 0.5, 0.5]], "relaxed_in": "vdW-DF2", "starting_structure": "a calculated one from the Materials Project", "before_relaxation": {"space_group": "Fd-3m", "origin_choice": 2, "cell": {"a": 8.129}, "sites": [["La", "8a", 0.125, 0.125, 0.125], ["Al", "16d", 0.5, 0.5, 0.5]]}}, "notes_on_the_results": {"notes": ["Relaxed LaAl₂: space group Fd-3m, 6 atoms in the primitive cell, 23.63 Å³ per atom, 4.52 g/cm³", "Neighbours: La has 12 Al at 3.43 Å and 4 La at 3.58 Å. Al has 6 Al at 2.93 Å and 6 La at 3.43 Å [icosahedron].", "Formation energy: −0.488 eV per atom, from double hcp La (space group P6_3/mmc) and fcc Al (space group Fm-3m).", "Magnetism: no moments. No lower state came from starting with parallel spins.", "Band gap (vdW-DF2): none, so it is a metal. The density of states at the Fermi level, averaged over about 0.1 eV, is 0.76 per eV per atom."]}, "run_times": {"this_calculation": ["VASP, vdW-DF2 single point, 4 runs (6 atoms): from 19 s (3×3×3 k-mesh, spin-polarised, light settings) to 29 s (7×7×7 k-mesh) on 16 vCPUs, summing to 95 s.", "The learned potential PET-OMat, finite-difference Hessian to precondition DFT's relaxation (6 atoms): 8 s on 4 vCPUs (Intel Xeon).", "VASP, vdW-DF2 relaxation (6 atoms, 5×5×5 k-mesh, 3 steps): 59 s on 16 vCPUs (Intel Xeon).", "VASP, vdW-DF2 single point with band energies (6 atoms, 7×7×7 k-mesh, bands at 47 k-points): 43 s on 16 vCPUs (AMD EPYC).", "Together these used 53 vCPU-minutes."]}}